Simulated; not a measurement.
{"formula": "C4H8BNaO4", "space_group": "C2/c", "property": "lattice thermal conductivity", "of": {"temperature_K": 300}, "method": {"name": "the phonons' Boltzmann equation with three-phonon, four-phonon and isotope scattering, and wave-like tunnelling between branches, on forces from r²SCAN+rVV10", "program": "The DFT code, phono3py 4.13 and FourPhonon 1.3, with our own scripts for the force constants", "known_error": "In our tests near 300 K, some in PBEsol, crystals that were too anharmonic for this method or had imaginary modes came out at 0.3 to 4 times the measured value."}, "notes": ["An element's sites are numbered in the order in which the structure lists them.", "Wavevectors q are in the reciprocal axes of the conventional cell.", "The remaining notes are on the crystal's structure and ground state.", "The gap in r²SCAN+rVV10 is typically 20 to 30% too narrow, by our tests."], "caution": "Some of these results are doubtful; see the notes after them.", "values": {"conductivity_W_per_m_K": null}, "structure": {"cell": {"a": 7.892, "b": 14.244, "c": 5.694, "beta": 104.48}, "sites": [["Na", "4e", 0, 0.0821, 0.25], ["H", "8f", 0.1009, 0.4041, 0.9444], ["H", "8f", 0.1439, 0.3209, 0.4002], ["H", "8f", 0.1512, 0.4722, 0.215], ["H", "8f", 0.1975, 0.2621, 0.1554], ["B", "4e", 0, 0.8806, 0.25], ["C", "8f", 0.1964, 0.4145, 0.1186], ["C", "8f", 0.2254, 0.3247, 0.2712], ["O", "8f", 0.0954, 0.1719, 0.603], ["O", "8f", 0.1366, 0.0633, 0.9192]], "relaxed_in": "r²SCAN+rVV10", "starting_structure": "a measured one from the Crystallography Open Database"}, "ground_state": {"method": "r²SCAN+rVV10", "program": "dft", "energy_above_hull_meV_per_atom": 188, "magnetic_order": "none"}, "notes_on_the_results": {"notes": ["The conductivity isn't settled, since the calculation gives its phonons a mean width of 52.7% of their frequencies, counting none as over 100%, which is too wide for the method, whose limit is 8%. That width may be the method's error, since the crystal has stiff bonds, with phonons up to 3076 cm⁻¹, and where such bonds swing, as in a molecular ion, this method can overstate four-phonon scattering. Without four-phonon scattering, whose calculated rates are unsure once they are so high, the mean width would be 7.6%. The fitted force constants give no imaginary phonon.", "Much of the heat would pass by tunnelling between modes, which this method overestimates in a crystal of weakly bound layers, chains or molecules. The solution itself came to 3.13 W/(m K), as a mean over directions. That and the figures below may be far off, and count as no values. In our tests, crystals that were too anharmonic mostly came out at 0.4 to 0.9 times their measured conductivities, but CuI at 4 times. The force constants were fitted to the forces in 70 randomly displaced supercells, with Born charges found by perturbation theory with r²SCAN.", "By direction, the solution came to 2.45 W/(m K) along a, 3.30 along b and 3.89 along c, and its principal values are 2.15, 3.30 and 3.94. The lowest lies 10° from the normal to b and c. The lowest isn't settled, since much of it is tunnelling between modes, which this method overestimates across weakly bound layers or chains. The middle principal value, 3.30, may be too high, since 98% of it is tunnelling between modes, which this method overestimates across weakly bound chains or molecules.", "The heat capacity is 1.80 MJ/(m³ K). In displacements as large as classical thermal motion's, the cubic forces are 12% of the harmonic ones. The strongest bonds set that figure, which says little of a loosely held atom. Over all the modes, most of which carry little heat, the phonons' widths are on average 52.7% of their frequencies, and would be 7.6% without four-phonon scattering. Four-phonon collisions make 66% of the scattering of those that carry the heat.", "Half of the heat is carried by phonons below 36 cm⁻¹, and nine tenths below 175, in a spectrum that reaches 3076 and whose widest gap runs from 1519 to 2983. Half is carried by free paths of over 1.2 nm, in modes that hold 0.79% of the heat capacity. Half is carried by phonons that are faster than 2.2 km/s, and half by those that live longer than 0.46 ps. These medians follow whichever modes still carry the heat, so more scattering can raise them.", "By frequency, in steps of 50 cm⁻¹ from zero, the shares of the heat are 66, 16, 7, 2, 1, 2, 0, 0 and 2%, with 4% above 450. By branch, counted from the lowest at each wavevector, the first 6 carry 30, 31, 12, 3, 2 and 1%, and the other 102 together 20%.", "These are the 8 modes with the largest shares of the heat on this mesh of 150 wavevectors, each with its number of equivalent wavevectors, its frequency, speed and lifetime, and their joint share: branch 2 at q = (0, 1/3, 0), ×2, 23 cm⁻¹, 2.9 km/s, 5.2 ps, 15.5%; branch 1 at q = (1/5, 0, 1/5), ×2, 23 cm⁻¹, 2.3 km/s, 1.5 ps, 3.1%; branch 2 at q = (1/5, 1/3, −1/5), ×4, 37 cm⁻¹, 2.2 km/s, 0.74 ps, 3.1%; branch 3 at q = (1/5, 0, 1/5), ×2, 56 cm⁻¹, 2.6 km/s, 1.0 ps, 2.7%; branch 1 at q = (2/5, 0, 0), ×2, 33 cm⁻¹, 2.5 km/s, 1.2 ps, 2.6%; branch 1 at q = (0, 1/3, 1/5), ×4, 24 cm⁻¹, 2.2 km/s, 0.60 ps, 2.5%; branch 1 at q = (1/5, 1/3, 0), ×4, 15 cm⁻¹, 2.7 km/s, 0.47 ps, 2.5%; branch 1 at q = (2/5, 2/3, 0), ×4, 28 cm⁻¹, 3.3 km/s, 0.37 ps, 2.4%. The modes nearest Γ also stand for the longer waves that the mesh misses, so their shares, and those of the lowest frequencies, depend on the mesh. The four-phonon rates are sampled at random, so the lifetime and share of a mode that is scattered mostly that way can be far off.", "It would be 13% higher without four-phonon scattering, the same with one isotope of each element, and the same by relaxation times, which treat every collision as resisting the flow. Tunnelling between modes gives 98% of it, or 3.1 W/(m K), which is left out of the shares of the heat above. In grains of 100 nm, whose walls scatter every phonon, it is 3.13 W/(m K), or 100% as much. That includes 3.1 W/(m K) of tunnelling, which was calculated again with the walls' scattering added to the modes' widths. Of the heat in those grains, tunnelling aside, half is carried below 36 cm⁻¹ and nine tenths below 180, and the lowest three branches carry 72%. Tunnelling isn't calculated again for the mean values without four-phonon scattering and with one isotope of each element, but is held at 3.1 W/(m K).", "By the fitted force constants, the lowest optical mode at Γ is 53 cm⁻¹, with 55% of its kinetic energy on C (41% on C2 and 15% on C1), 22% on H (10% on H2) and 14% on O; and the lowest mode of the waves that double the cell, at q = (1/2, 1/2, 0), is 20 cm⁻¹, with 38% of its kinetic energy on O (21% on O2 and 17% on O1), 33% on C (19% on C1 and 13% on C2) and 16% on Na. Under 40 cm⁻¹ the fit can be off by tens of cm⁻¹, and can hide a weak instability. A mode can be low because its atoms are heavy, so these shares needn't show which atom is held most loosely.", "At 300 K its phonons are strongly damped. Heat then also shifts their frequencies, which is left out, and can change the value by a third or more. The widths and the four-phonon share may be too high, and the conductivity too low, since the crystal has stiff bonds, with phonons up to 3076 cm⁻¹, and where such bonds swing, as in a molecular ion, this method can overstate four-phonon scattering. Hydrogen's zero-point motion is large, and its effect on the force constants is left out. In our test, r²SCAN gave LiH 1.5 times its measured conductivity, and NaH 3 times a pressed pellet's.", "In its harmonic spectrum, by frozen waves, a mode at Γ or on the zone's boundary is too soft, beside the calculation's noise, to be sure of its frequency or that it's real."]}, "run_times": {"this_property": ["Drawing of randomly displaced supercells: 7 s on 4 vCPUs (AMD EPYC).", "r²SCAN+rVV10 single point, 74 runs: from 6 s (108 atoms, 3 k-points) to 24 s (180 atoms, 2×2×2 k-mesh) on 16 vCPUs, summing to 13 min.", "r²SCAN DFPT permittivity and Born charges with their ground state (36 atoms, 36 k-points, further k-points of its own for the field's response): 17 s on 16 vCPUs (AMD EPYC).", "phono3py and FourPhonon, phonon Boltzmann transport with three-phonon scattering and randomly sampled four-phonon processes, after a fit of force constants to given forces (36 atoms, 150 three-phonon q-points): 17 min on 16 vCPUs (AMD EPYC).", "Together these used 8.2 vCPU-hours."]}}